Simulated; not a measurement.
{"formula": "Mg2Si2As3P", "space_group": "C2", "property": "doping limits", "method": {"name": "r²SCAN supercells of the charged native defects, at one k-point, corrected for their size, and set against HSE06's band edges", "program": "VASP 6.6.1, with our DFT code for the band edges and the permittivity, and pydefect 0.10.1 for the correction", "known_error": "Where two crystals' limits differed by 0.75 eV or more, the one with the lower value had reached the higher measured carrier density in 26 of 26 p-type pairs, mostly against three oxides, and 36 of 47 n-type ones, and in wide gaps the limits can be too hopeful by 0.7 eV or more."}, "notes": ["The limits are from vacancies of Mg, Si, As and P; interstitial Mg, Si, As and P; the antisites P on Mg, P on Si, As on Mg, As on Si, Mg on P, Mg on As, Si on Mg, Mg on Si, Si on P and Si on As. Net charges are in brackets, with any spin. With its electrons paired, each is taken at its usual charges, or, if it has none, at growing charges of both signs, up to one that is too great for it, and beyond 4 only as far as its ions' full charges lead. Unpaired electrons are tried where one of those states has a level for them. A listed state needn't be the defect's stable one anywhere in the gap, and at a high charge may include carriers that the host traps beside it. The supercell has 48 atoms, and its images lie 10.7 Å apart. There, at one mean-value k-point, away from Γ, VASP relaxed 136 defect structures with PBEsol, and then, with r²SCAN, each defect's best at each charge that it held. A relaxation stops, often at its first step in the second functional, once it is predicted to gain under 4 meV more in the first or 8 meV in the second, and that gain is counted. One that runs out of steps may have up to 50 meV left. The size correction (after Kumagai and Oba) uses a static permittivity of 10.6 to 10.9 by axis.", "A limit is the Fermi level at which the first of these native defects costs nothing, and says nothing of whether a dopant dissolves or is shallow.", "The remaining notes are on the crystal's structure and ground state.", "The gap in r²SCAN is typically 20 to 30% too narrow, by our tests."], "structure": {"cell": {"a": 12.021, "b": 5.885, "c": 5.848, "beta": 118.53}, "sites": [["Mg", "4c", 0.1212, 0, 0.8647], ["Si", "4c", 0.123, 0.4879, 0.3784], ["As", "2a", 0, 0.7034, 0], ["As", "4c", 0.2501, 0.7409, 0.7149], ["P", "2b", 0, 0.2853, 0.5]], "relaxed_in": "r²SCAN", "starting_structure": "a calculated one from the Open Quantum Materials Database"}, "values": {"host_band_gap_eV": 1.84, "p_type_limit_above_valence_band_eV": 0.11, "n_type_limit_below_conduction_band_eV": -0.01, "growth_for_these_limits": "the best for each doping"}, "ground_state": {"method": "r²SCAN", "program": "our DFT code", "energy_above_hull_meV_per_atom": 2, "magnetic_order": "none"}, "notes_on_the_results": {"notes": ["Aligned by the mean electrostatic potential, HSE06's valence-band top lies 0.24 eV below r²SCAN's, and its conduction-band bottom 0.07 eV above r²SCAN's, whose gap is 1.52 eV with the supercell's settings. The chemical potentials are bounded by the crystal's competing phases, calculated in our DFT code with r²SCAN at 0 K. Any lower form of its own formula is ignored. These energies put the crystal 2 meV per atom above its competing phases of other formulas, which is within the functional's error, so it is taken as level with them, which narrows the chemical potentials' range or fixes them.", "p-type limit: 0.11 eV, counted from the valence-band top into the gap. With the Fermi level there, Si on Mg (2+) costs nothing. By HSE06's edges that is too near the edge to tell whether p-type doping is hindered. This is with chemical potentials, counted from the elements at 0 K, of −1.28 eV for Mg, −0.28 eV for Si, −0.06 eV for As and −0.27 eV for P, in equilibrium with solid MgSiAs₂ from the Materials Project, solid MgSiP₂ from the Materials Project, solid Mg₃As₂ from the Materials Project and solid MgAs₄ from the Materials Project.", "In that growth, with the Fermi level at the valence-band top, the formation energies, in the order in which the donors would pin it, are −0.23 eV for Si on Mg (2+), 0.13 eV for As on Si (+), 0.18 eV for P on Si (+), 0.66 eV for As on Mg (3+), 0.46 eV for interstitial Mg (2+), 0.54 eV for As on Mg (2+, spin 1/2), 1.17 eV for P on Mg (3+), 1.13 eV for P on Mg (2+, spin 1/2), 2.34 eV for interstitial Si (4+), 1.86 eV for the P vacancy (3+), 1.89 eV for interstitial As (3+), 1.97 eV for the As vacancy (3+), 2.12 eV for interstitial Si (3+, spin 1/2), 2.25 eV for interstitial P (3+), 0.82 eV for As on Mg (+), 4.09 eV for Mg on As (5+), 4.13 eV for Mg on P (5+), 1.68 eV for interstitial As (2+, spin 1/2), 2.51 eV for Mg on P (3+), 3.44 eV for Mg on As (4+, spin 1/2), 0.88 eV for Si on Mg (+, spin 1/2), 2.68 eV for Mg on As (3+), 1.89 eV for interstitial P (2+, spin 1/2), 2.02 eV for the P vacancy (2+, spin 1/2), 2.14 eV for the As vacancy (2+, spin 1/2), 2.59 eV for Mg on As (2+, spin 1/2), 2.65 eV for Mg on P (2+, spin 1/2), 1.48 eV for P on Mg (+), 1.82 eV for interstitial As (+), 1.84 eV for interstitial P (+), 2.04 eV for interstitial Mg (+, spin 1/2), 2.07 eV for the P vacancy (+), 2.23 eV for the As vacancy (+), 2.99 eV for Mg on As (+) and 3.08 eV for Mg on P (+). Where a defect costs more at a greater charge, by these energies it never takes that charge with the Fermi level in the gap. Si on Mg (2+) has 1 P at 2.37 Å and 3 As at 2.44 to 2.48 Å, where Mg had 1 P at 2.55 Å and 3 As at 2.61 Å.", "n-type limit: −0.01 eV, counted from the conduction-band bottom into the gap, and so inside the band. Only with the Fermi level there would Mg on Si (2−) cost nothing. By HSE06's edges that is too near the edge to tell whether n-type doping is hindered. This is with chemical potentials, counted from the elements at 0 K, of −1.35 eV for Mg, −0.16 eV for Si, −0.09 eV for As and −0.30 eV for P, in equilibrium with solid MgSiAs₂ from the Materials Project, solid MgSiP₂ from the Materials Project, solid SiAs (structure by analogy) and solid SiAs₂ from the Materials Project. The limit depends on how stable solid SiAs really is, for which only a predicted structure was used.", "In that growth, with the Fermi level at the conduction-band bottom, the formation energies, in the order in which the acceptors would pin it, are 0.01 eV for Mg on Si (2−), 0.11 eV for the Mg vacancy (2−), 2.25 eV for the Si vacancy (4−), 2.06 eV for the Si vacancy (3−, spin 1/2), 1.08 eV for Si on As (−), 3.31 eV for the As vacancy (3−), 1.14 eV for Si on P (−), 3.84 eV for the P vacancy (3−), 1.30 eV for the Mg vacancy (−, spin 1/2), 1.32 eV for Mg on Si (−, spin 1/2), 2.67 eV for the As vacancy (2−, spin 1/2), 2.78 eV for the P vacancy (2−, spin 1/2), 4.29 eV for interstitial P (3−), 6.29 eV for Mg on P (4−, spin 1/2), 4.77 eV for interstitial As (3−), 1.66 eV for interstitial P (−), 3.56 eV for interstitial P (2−, spin 1/2), 5.57 eV for Mg on P (3−, spin 1), 5.57 eV for Mg on As (3−), 1.90 eV for interstitial As (−), 3.93 eV for interstitial As (2−, spin 1/2), 2.19 eV for the As vacancy (−), 2.21 eV for the P vacancy (−), 4.62 eV for Mg on As (2−, spin 1/2), 4.85 eV for Mg on P (2−, spin 1/2), 4.41 eV for Mg on As (−) and 4.50 eV for Mg on P (−). Where a defect costs more at a greater charge, by these energies it never takes that charge with the Fermi level in the gap. Mg on Si (2−) has 1 P at 2.48 Å and 3 As at 2.54 Å, where Si had 1 P at 2.26 Å and 3 As at 2.36 Å.", "Mg on P (4+) is left out, since it doesn't hold that charge here, and takes electrons from the valence band or from distant atoms. Whether a defect holds a charge was tested only in PBEsol or r²SCAN, so a state that is left out might be held with the Fermi level between r²SCAN's band edge and HSE06's. The p-type limit lies beyond r²SCAN's own band edge, so such a state could pin the Fermi level sooner. A hole or an electron in a wide orbital that is made of a band's own states is taken to move with that band's edge from r²SCAN to HSE06. The formation energies above include that change, which is 0.07 eV for interstitial Mg (+, spin 1/2), 0.14 eV for the P vacancy (3−), 0.07 eV for the P vacancy (2−, spin 1/2), 0.24 eV for the Mg vacancy (−, spin 1/2), 0.07 eV for Mg on P (2−, spin 1/2), 0.07 eV for Mg on P (4−, spin 1/2), 0.14 eV for Mg on As (3−) and 0.24 eV for Mg on Si (−, spin 1/2)."]}, "run_times": {"this_property": ["Our DFT code, r²SCAN single point (8 atoms, 60 k-points): 12 s on 4 vCPUs (Intel Xeon Platinum 8259CL).", "Our DFT code, HSE06 single point with band energies (8 atoms, 60 k-points, bands at 4 k-points): 65 s on 16 vCPUs (AMD EPYC).", "Our DFT code, r²SCAN single point with band energies (8 atoms, 5×5×5 k-mesh, bands at 4 k-points): 11 s on 4 vCPUs (AMD EPYC).", "Our DFT code, r²SCAN DFPT Γ-point phonons, permittivity and Born charges with their ground state (8 atoms, 75 k-points, further k-points of its own for the field's response): 75 s on 4 vCPUs (Intel Xeon 6975P-C).", "pydefect, finite-size charge corrections, 201 runs: 2 to 3 s each on 4 vCPUs, summing to 7.5 min.", "Its runs, timed or not, include those on the perfect crystal, and any on an element, but not those behind its hull of competing phases."]}}